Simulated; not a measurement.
{"formula": "CsK2NpO5", "space_group": "Immm", "property": "electric field gradients and quadrupole couplings", "method": {"name": "r²SCAN", "program": "dft", "known_error": "In our tests on 74 crystals, 83 quadrupole couplings of various elements lay typically 10% from the measured ones, and within 25% four times in five, though small ones can be far off."}, "notes": ["The gradients are for atoms at rest. Vzz is the tensor's principal value of largest size. A coupling is the size of eQVzz/h, for the isotope's tabulated quadrupole moment Q (Stone, IAEA, INDC(NDS)-0833, 2021). A site's number counts its element's sites in the structure's order. The gradients are calculated with harder PAW data than usual, which can change the gradients at elements other than Np by about a tenth.", "Spin–orbit coupling is left out, which can move the gradients at and beside Np. In our tests it moved some heavy elements' by next to nothing, and Bi's in Bi₂Se₃ by over half.", "The remaining notes are on the crystal's structure and ground state.", "Where empty 5f levels set the gap, that in r²SCAN can be far narrower than a hybrid functional's, and we haven't tested it against measurement.", "With spin–orbit coupling a gap in r²SCAN is usually too narrow, so it needn't be nearer the real one than the gap without."], "values": {"sites": {"Cs": {"Vzz_1e21_V_per_m2": 16.2, "asymmetry": 0.42, "isotope": "133Cs", "quadrupole_coupling_size_MHz": 1.34, "highest_NQR_line_MHz": 0.283}, "K": {"Vzz_1e21_V_per_m2": -1.94, "asymmetry": 0.69, "isotope": "39K", "quadrupole_coupling_size_MHz": 2.83, "highest_NQR_line_MHz": 1.52}, "Np": {"Vzz_1e21_V_per_m2": -47.0, "asymmetry": 0.02, "Vzz_axis": "along a"}, "O1": {"Vzz_1e21_V_per_m2": 4.0, "asymmetry": 0.25, "isotope": "17O", "quadrupole_coupling_size_MHz": 2.48, "highest_NQR_line_MHz": 0.734}, "O2": {"Vzz_1e21_V_per_m2": 3.44, "asymmetry": 0.66, "isotope": "17O", "quadrupole_coupling_size_MHz": 2.13, "highest_NQR_line_MHz": 0.597}}}, "structure": {"cell": {"a": 4.376, "b": 6.553, "c": 12.072}, "sites": [["Cs", "2a", 0, 0, 0], ["K", "4j", 0.5, 0, 0.273], ["Np", "2c", 0.5, 0.5, 0], ["O", "2d", 0.5, 0, 0.5], ["O", "8l", 0, 0.2065, 0.3843]], "relaxed_in": "r²SCAN", "starting_structure": "a calculated one from the Alexandria database"}, "ground_state": {"method": "r²SCAN", "program": "dft", "energy_above_hull_meV_per_atom": 0, "magnetic_order": "none"}, "run_times": {"this_property": ["r²SCAN single point with electric field gradients (9 atoms, 243 k-points, 800 eV cutoff): 78 s on 4 vCPUs (Intel Xeon)."]}}